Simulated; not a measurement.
{"formula": "TlAlSiO4", "space_group": "Pnma", "property": "relaxed structure and formation energy", "method": {"name": "r²SCAN", "program": "our DFT code", "known_error": "On oxides and halides in our tests, it missed measured formation enthalpies by 0.07 eV per atom and volumes by 1% on average. Its competing phases and elements may have used one too. Put on one zero, their energies agreed within 0.13 meV per atom in nine of ten, but about one magnetic run in fifty ended in another state."}, "notes": ["A learned potential took the relaxation's first steps, and DFT finished it. No distortion of lower symmetry was looked for, except any that an order of spins or orbitals brings, so the crystal may be unstable against one.", "The values with spin–orbit coupling rest on a further run, with no atom moved. All the others leave it out. In our tests on six compounds, our DFT code and VASP differed by 0.01 eV per atom on average in the coupling's effect on the formation energy.", "The hull is built from a list of measured and predicted phases of these elements, in the same method. Most of those were relaxed by a learned potential and then loosely by DFT, which in a few left the potential's cell as it was.", "Without spin–orbit coupling, which lowers free atoms of Tl, Pb, Bi and Po, the cohesive energy is too high.", "A label such as O1 counts that element's sites, in the structure's order.", "The formation energy is relative to hcp Tl, fcc Al, diamond Si and O₂ molecules.", "The relaxed crystal is itself among the listed phases, one from the Materials Project.", "The gap in r²SCAN is typically 20 to 30% too narrow, by our tests.", "With spin–orbit coupling a gap in r²SCAN is usually too narrow, so it needn't be nearer the real one than the gap without."], "structure": {"cell": {"a": 8.198, "b": 5.408, "c": 9.51}, "sites": [["Tl", "4c", 0.009, 0.25, 0.1834], ["Al", "4c", 0.3079, 0.25, 0.9124], ["Si", "4c", 0.2087, 0.25, 0.5731], ["O", "4c", 0.0148, 0.25, 0.562], ["O", "4c", 0.269, 0.25, 0.734], ["O", "8d", 0.2146, 0.5075, 0.9932]], "relaxed_in": "r²SCAN", "before_relaxation": {"source": "a measured one from the Crystallography Open Database", "space_group": "P2_1/c", "cell": {"a": 5.41, "b": 8.263, "c": 10.865, "beta": 119.85}, "sites": [["Tl", "4e", 0.0611, 0.0027, 0.3109], ["Al", "4e", 0.3322, 0.1918, 0.0832], ["Si", "4e", 0.3262, 0.7052, 0.5765], ["O", "4e", 0.0056, 0.7176, 0.9988], ["O", "4e", 0.3157, 0.514, 0.5657], ["O", "4e", 0.4916, 0.7212, 0.9982], ["O", "4e", 0.4932, 0.7361, 0.2379]]}}, "values": {"formation_energy_eV_per_atom": -2.712, "energy_above_hull_meV_per_atom": 0, "cohesive_energy_eV_per_atom": 5.81, "band_gap_eV": 3.95, "gap_is_direct": false, "least_direct_gap_eV": 3.99, "density_g_per_cm3": 5.1, "volume_Å3_per_atom": 15.06, "magnetic_order": "none", "formation_energy_with_spin_orbit_eV_per_atom": -2.686, "band_gap_with_spin_orbit_eV": 3.73, "least_direct_gap_with_spin_orbit_eV": 3.77, "dimensions_of_bonding": 3, "is_polar": false, "nearest_neighbours_Å": {"Si–O": 1.59, "Al–O": 1.71, "Tl–O": 2.81}, "neighbours": {"Tl": "6 O (2 at 2.81, 2 at 2.84 and 2 at 3.30 Å) [5 more O at 3.60 to 3.63 Å]", "Al": "4 O (1 at 1.71, 1 at 1.73 and 2 at 1.76 Å) [AlO₄ tetrahedron, angles 104 to 112°]", "Si": "4 O (1 at 1.59, 1 at 1.61 and 2 at 1.64 Å) [SiO₄ tetrahedron]", "O1": "1 Si at 1.59 Å and 1 Al at 1.71 Å (Si–O–Al 168°)", "O2": "1 Si at 1.61 Å, 1 Al at 1.73 Å (Si–O–Al 173°) and 2 Tl at 3.30 Å", "O3": "1 Si at 1.64 Å, 1 Al at 1.76 Å (Si–O–Al 132°) and 2 Tl at 2.81 and 2.84 Å"}, "shortest_distances_of_other_pairs_Å": {"Al–Si": 3.11, "Tl–Si": 3.46, "Tl–Al": 3.56}, "lowest_mixture_of_other_formulas": [{"formula": "TlAlSi3O8", "space_group": "P-1", "share_of_atoms": 0.464, "formation_energy_eV_per_atom": -2.869, "structure_is_from": "the Materials Project"}, {"formula": "Al2O3", "space_group": "R-3c", "share_of_atoms": 0.268, "formation_energy_eV_per_atom": -3.308, "structure_is_from": "the Materials Project"}, {"formula": "Tl6Si2O7", "space_group": "P-3", "share_of_atoms": 0.268, "formation_energy_eV_per_atom": -1.714, "structure_is_from": "the Materials Project"}], "energy_above_that_mixture_meV_per_atom": -35}, "measured": ["Measured at an unlisted temperature, in space group P2_1/c: a = 5.410 Å, b = 8.263 Å, c = 10.865 Å and β = 119.85° (Kyono et al., American Mineralogist 85, 1287, 2000; COD 9002425). The relaxed volume is 0.1% larger. The relaxed crystal is more symmetric than the measured one: its cell's shape differs by strains of up to 0.9%, and its atoms are displaced by up to 0.07 Å.", "Measured on AlTlSiO4 (P21/c): volume 15.04 Å³/atom (diffraction)."], "notes_on_the_results": {"notes": ["The crystal's relaxation began in space group P2_1/c with 28 atoms in the primitive cell, and ended within 0.03 Å of the higher symmetry of space group Pnma.", "Through its 6 O, Tl shares edges with 2 Tl, 1 Al and 3 Si, and corners with 2 Tl (Tl–O–Tl 110°) and 4 Al. Through its 4 O, Al shares an edge with 1 Tl, and corners with 4 Tl and 4 Si. Through its 4 O, Si shares edges with 3 Tl, and corners with 4 Al.", "Learned potentials relaxed some other structures of this formula and put them higher, and DFT didn't calculate them, so one may still be lower. Of those with another symmetry than this one, the nearest is in space group R3c, and is estimated to lie about 15 meV per atom higher.", "No moments survive from a start with parallel spins.", "The band gap is indirect, from the zone-boundary point k = (0, 0.5, 0.5) to Γ. The least direct gap lies at Γ. Here k is in the reciprocal axes of the conventional cell."]}, "run_times": {"relaxation_and_ground_state": ["Our DFT code, r²SCAN single point (28 atoms, 24 k-points, spin-polarised): 9 s on 16 vCPUs (AMD EPYC).", "Our DFT code, r²SCAN single point (28 atoms, 16 k-points): 13 s on 4 vCPUs (AMD EPYC).", "Our DFT code, r²SCAN relaxation, 2 runs (28 atoms): 12 s (90 k-points, 2 steps) and 18 s (24 k-points, 11 steps) on 16 vCPUs (AMD EPYC).", "Our DFT code, r²SCAN single point with band energies, 2 runs (28 atoms, 24 k-points): 9 s (bands at 20 k-points) and 14 s (bands at 71 k-points) on 16 vCPUs.", "Our DFT code, r²SCAN+SOC single point with band energies, 2 runs (28 atoms, 16 k-points): 18 s (bands at 13 k-points) and 26 s (with a search for the band edges over many further k-points) on 16 vCPUs (AMD EPYC).", "Together these used 29 vCPU-minutes."]}}